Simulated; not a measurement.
{"formula": "BaNdSn2S6", "space_group": "Pmc2_1", "property": "relaxed structure and formation energy", "method": {"name": "r²SCAN", "program": "our DFT code", "known_error": "On compounds of trivalent lanthanides with 4f in the core in our tests, it missed measured volumes by 1.5% and five formation enthalpies by 0.1 eV per atom on average. Its competing phases and elements may have used any of our builds. Put on one zero, their energies agreed within 0.13 meV per atom in nine of ten, but about one magnetic run in fifty ended in another state."}, "notes": ["The values with spin–orbit coupling rest on a further run, with no atom moved. All the others leave it out.", "The hull is built from a list of measured and predicted phases of these elements, in the same method. Most of those were relaxed by a learned potential and then loosely by DFT, which in a few left the potential's cell as it was.", "A label such as Ba1 counts that element's sites, in the structure's order.", "Our list of phases has no other structure of this formula, so none was compared.", "Nd is calculated as trivalent, with its 4f electrons held in the core, so their moment and levels are left out. Its PAW file is pslibrary's, regenerated with an added f projector that was set by agreement with VASP.", "Holding 4f in the core leaves false steps in formation energy from one lanthanide to the next. The energy above the hull mostly cancels these steps. A frozen 4f shell overstates the lanthanides' contraction. In our r²SCAN tests against measured cells, insulators' volumes were typically 2% too large with Pr or Nd and 1 to 2% too small with Dy to Tm, against 0.5% too large with Y, La or Lu.", "Its values with spin–orbit coupling are our DFT code's without it, plus the changes that VASP finds in r²SCAN, since our DFT code can't add it with our PAW files that hold 4f electrons in the core."], "caution": "Some of these results are doubtful; see the notes after them.", "structure": {"cell": {"a": 4.021, "b": 20.205, "c": 12.032}, "sites": [["Ba", "2a", 0, 0.0792, 0], ["Ba", "2a", 0, 0.3644, 0.4365], ["Nd", "2a", 0, 0.1216, 0.365], ["Nd", "2a", 0, 0.4197, 0.059], ["Sn", "2a", 0, 0.2517, 0.776], ["Sn", "2b", 0.5, 0.0901, 0.6748], ["Sn", "2b", 0.5, 0.2496, 0.1852], ["Sn", "2b", 0.5, 0.4238, 0.7349], ["S", "2a", 0, 0.0149, 0.7397], ["S", "2a", 0, 0.1653, 0.6028], ["S", "2a", 0, 0.2582, 0.0645], ["S", "2a", 0, 0.4924, 0.78], ["S", "2b", 0.5, 0.043, 0.4779], ["S", "2b", 0.5, 0.1228, 0.1875], ["S", "2b", 0.5, 0.1593, 0.8472], ["S", "2b", 0.5, 0.2317, 0.3867], ["S", "2b", 0.5, 0.3181, 0.6357], ["S", "2b", 0.5, 0.3639, 0.9157], ["S", "2b", 0.5, 0.3726, 0.2206], ["S", "2b", 0.5, 0.4761, 0.539]], "relaxed_in": "r²SCAN", "before_relaxation": {"source": "a measured one from the Crystallography Open Database", "space_group": "Pmc2_1", "cell": {"a": 4.01, "b": 19.761, "c": 11.841}, "sites": [["Ba", "2a", 0, 0.0788, 0], ["Ba", "2a", 0, 0.3592, 0.4311], ["Nd", "2a", 0, 0.1184, 0.3638], ["Nd", "2a", 0, 0.4178, 0.0555], ["Sn", "2a", 0, 0.2597, 0.7961], ["Sn", "2b", 0.5, 0.0914, 0.6756], ["Sn", "2b", 0.5, 0.2474, 0.1794], ["Sn", "2b", 0.5, 0.4266, 0.7256], ["S", "2a", 0, 0.0169, 0.7455], ["S", "2a", 0, 0.1686, 0.6038], ["S", "2a", 0, 0.2567, 0.0589], ["S", "2a", 0, 0.4911, 0.7822], ["S", "2b", 0.5, 0.0382, 0.4759], ["S", "2b", 0.5, 0.1188, 0.1792], ["S", "2b", 0.5, 0.1626, 0.8589], ["S", "2b", 0.5, 0.23, 0.3815], ["S", "2b", 0.5, 0.3161, 0.6379], ["S", "2b", 0.5, 0.3577, 0.9083], ["S", "2b", 0.5, 0.3735, 0.2165], ["S", "2b", 0.5, 0.477, 0.5304]]}}, "values": {"formation_energy_eV_per_atom": -1.398, "energy_above_hull_meV_per_atom": 0, "band_gap_eV": 0.56, "gap_is_direct": true, "least_direct_gap_eV": 0.56, "density_g_per_cm3": 4.83, "volume_Å3_per_atom": 24.44, "magnetic_order_without_4f_moments": "none", "formation_energy_with_spin_orbit_eV_per_atom": -1.392, "band_gap_with_spin_orbit_eV": 0.56, "least_direct_gap_with_spin_orbit_eV": 0.56, "dimensions_of_bonding": 3, "is_polar": true, "nearest_neighbours_Å": {"Sn–S": 2.45, "Nd–S": 2.88, "Ba–S": 3.15}, "neighbours": {"Ba1": "9 S at 3.15 to 3.70 Å", "Ba2": "9 S at 3.26 to 3.45 Å", "Nd1": "8 S at 2.90 to 3.14 Å", "Nd2": "9 S (8 at 2.88 to 3.26 and 1 at 3.66 Å)", "Sn1": "5 S (1 at 2.72, 2 at 2.87 and 2 at 2.95 Å) [3 more S at 3.46 to 3.47 Å]", "Sn2": "6 S at 2.50 to 2.66 Å [SnS₆ octahedron, angles 81 to 99°]", "Sn3 and Sn4": "5 S at 2.45 to 2.58 Å [SnS₅ trigonal bipyramid]", "S1": "2 Sn at 2.64 Å (99° apart), 1 Nd at 3.14 Å and 2 Ba at 3.39 and 3.45 Å", "S2": "3 Sn (2 at 2.66 and 1 at 2.72 Å) and 1 Nd at 2.99 Å", "S3": "2 Sn at 2.49 Å (108° apart), 1 Nd at 3.26 Å and 1 Ba at 3.70 Å", "S4": "2 Sn at 2.50 Å (107° apart), 2 Nd at 3.20 and 3.66 Å and 1 Ba at 3.45 Å", "S5, S6, S8, S11 and S12": "1 Sn at 2.45 to 2.58 Å, 2 Nd at 2.90 to 3.01 Å and 2 Ba at 3.15 to 3.40 Å", "S7": "3 Sn (1 at 2.50 and 2 at 2.87 Å) and 2 Ba at 3.17 Å", "S9": "3 Sn (1 at 2.45 and 2 at 2.95 Å) and 2 Ba at 3.26 Å", "S10": "1 Sn at 2.49 Å and 2 Nd at 2.88 Å"}, "shortest_distances_of_other_pairs_Å": {"Nd–Sn": 3.93}, "lowest_mixture_of_other_formulas": [{"formula": "Nd2SnS5", "space_group": "Pbam", "share_of_atoms": 0.4, "formation_energy_eV_per_atom": -1.693, "structure_is_from": "the Materials Project"}, {"formula": "Ba6Sn7S20", "space_group": "C2/c", "share_of_atoms": 0.367, "formation_energy_eV_per_atom": -1.257, "structure_is_from": "the Materials Project"}, {"formula": "Ba3Sn2S7", "space_group": "P2_1/c", "share_of_atoms": 0.133, "formation_energy_eV_per_atom": -1.539, "structure_is_from": "the Materials Project"}, {"formula": "SnS", "space_group": "Pnma", "share_of_atoms": 0.1, "formation_energy_eV_per_atom": -0.488, "structure_is_from": "the Materials Project"}], "energy_above_that_mixture_meV_per_atom": -6}, "measured": ["Measured at 153 K: a = 4.010 Å, b = 19.761 Å and c = 11.841 Å (Feng et al., Inorganic Chemistry, 2014; COD 4337239). The relaxed volume is 4.2% larger. In the measured cell, the relaxed fractional coordinates put every atom within 0.30 Å of its measured place.", "Measured: density 5.036 g/cm³ (orthorhombic, single crystal, calculated from X-ray cell).", "Measured: volume 23.46 Å³/atom (153 K, diffraction)."], "notes_on_the_results": {"notes": ["DFT reaches this structure both by itself and after a learned potential has taken the relaxation's first steps. No distortion of lower symmetry was looked for, except any that an order of spins or orbitals brings, so the crystal may be unstable against one.", "With a gap as narrow as this crystal's, r²SCAN can put the wrong valley lowest, as it does in Ge.", "Through its 9 S, Ba1 shares faces with 2 Ba and 2 Nd, edges with 7 Sn, and corners with 2 Ba, 5 Nd and 2 Sn. Through its 9 S, Ba2 shares faces with 2 Ba and 2 Nd, edges with 1 Nd and 5 Sn, and corners with 6 Nd and 4 Sn. Through its 8 S, Nd1 shares faces with 2 Ba and 2 Nd, edges with 1 Ba and 4 Sn, and corners with 6 Ba and 3 Sn. Through its 9 S, Nd2 shares faces with 2 Ba and 2 Nd, edges with 6 Sn, and corners with 5 Ba and 2 Nd. Through its 5 to 6 S, each Sn shares edges with 2 to 4 Ba, 0 to 4 Nd and 0 to 4 Sn, and corners with 0 to 4 Ba, 0 to 2 Nd and 0 to 4 Sn (Sn–S–Sn 97 to 108°).", "The formation energy is relative to bcc Ba, double hcp Nd, grey Sn and orthorhombic S₈.", "The relaxed crystal is itself among the listed phases, one from the Materials Project, and the Materials Project or the COD lists a sample in its space group.", "No moments survive from a start with parallel spins.", "The band gap is direct, at Γ.", "In VASP's r²SCAN, the gap with spin–orbit coupling is 0.56 eV, against 0.56 eV without it.", "At its size, the gap in r²SCAN is typically 20 to 40% too narrow, by our tests, and can be under half the real one."]}, "run_times": {"relaxation_and_ground_state": ["The learned potential PET-OMat, first guess at the structure, which DFT may not use (40 atoms): 12 s on 4 vCPUs (AMD EPYC).", "Our DFT code, r²SCAN single point, 5 runs (40 atoms): from 22 s (10 k-points, spin-polarised) to 46 s (64 k-points) on 16 vCPUs (AMD EPYC), summing to 2.8 min.", "Our DFT code, r²SCAN relaxation, 2 runs (40 atoms, 7 steps): 29 s (10 k-points) and 38 s (20 k-points) on 16 vCPUs (AMD EPYC).", "Our DFT code, r²SCAN single point with band energies, 2 runs (40 atoms, 24 k-points): 20 s (bands at 4 k-points) and 61 s (bands at 48 k-points) on 16 vCPUs (AMD EPYC)."]}}